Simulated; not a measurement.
{"formula": "GaV4N2S", "space_group": "P-6m2", "property": "Bader charges", "method": {"name": "r²SCAN, with Bader's analysis of the density", "program": "our DFT code", "known_error": "In our tests on over 100 crystals, our DFT code's and VASP's mean charges of an element differed by 0.01 e in the median, and by about 0.3 e at most, in perchlorates, where our DFT code's match a calculation with all the electrons."}, "notes": ["Sites are numbered by element in the order of the structure's list, and are given only where an element's atoms differ by 0.05 e or more.", "A Bader charge is not an oxidation state: in a salt it's usually smaller, and in an alloy it also counts how the atoms share the space.", "Our own script averages the atoms' charges, and gives any maximum of the density on a bond between two like atoms of a non-metal or metalloid to those atoms.", "Electrons between the atoms, as in an electride, count as an atom's unless the density has a maximum there.", "The remaining notes are on the crystal's structure and ground state.", "r²SCAN can give a metal moments that are too large, or that the real one lacks, and can choose the wrong order."], "caution": "The crystal's structure or ground state is in some doubt; see the notes after the results.", "structure": {"cell": {"a": 3.084, "c": 11.55}, "sites": [["Ga", "1a", 0, 0, 0], ["V", "2g", 0, 0, 0.3516], ["V", "2h", "1/3", "2/3", 0.1796], ["N", "2i", "2/3", "1/3", 0.2641], ["S", "1d", "1/3", "2/3", 0.5]], "relaxed_in": "r²SCAN", "starting_structure": "a calculated one from the Open Quantum Materials Database"}, "values": {"mean_charges_e": {"Ga": -0.71, "V": 1.34, "N": -1.75, "S": -1.16}, "charges_of_unlike_sites_e": {"V1": 1.44, "V2": 1.25}, "mean_basin_volumes_Å3": {"Ga": 20.0, "V": 9.2, "N": 10.4, "S": 17.5}}, "ground_state": {"method": "r²SCAN", "program": "our DFT code", "energy_above_hull_meV_per_atom": 135, "magnetic_order": "antiferromagnetic", "kind_of_order_is_decided_in_this_method": false}, "notes_on_the_results": {"notes": ["The remaining notes are on the crystal's structure and ground state.", "The magnetic order is undecided, since the lowest states are too close to rank with confidence."]}, "run_times": {"this_property": ["Our DFT code, r²SCAN single point with Bader charges (16 atoms, 768 k-points, spin-polarised): 42 s on 16 vCPUs (AMD EPYC)."]}}